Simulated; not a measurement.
{"formula": "Cd2OSe", "space_group": "I-42d", "property": "infrared spectrum", "method": {"name": "r²SCAN, from the harmonic vibrations at Γ and the Born charges", "program": "dft", "known_error": "In our tests of r²SCAN on 200 measured infrared and Raman lines of 41 crystals, half of the frequencies were within 1.6% and nine in ten within 7%, soft ones worst, but no intensity was compared with a measurement."}, "notes": ["By symmetry, the optical modes are A1 + 3B1, seen in Raman spectra alone; 3B2 + 6E, seen in both Raman and infrared spectra; and 2A2, seen in neither.", "Only a few kinds of bond are examined in naming a mode's motion, so it may also stretch others.", "The lines are at their harmonic, transverse frequencies. Stability away from Γ wasn't calculated. Intensities are areas, averaged over directions and for a mole of the formula as it's written. A relative one has the largest as 100, and is null where symmetry forbids the line. Brackets give the direction of the field that is absorbed. Only the main shares of the kinetic energy are given.", "The remaining notes are on the crystal's structure and ground state.", "The gap of an oxide of Zn, Cd, In or tetravalent Sn in r²SCAN is often half the real one."], "caution": "Some of these results are doubtful; see the notes after them.", "values": {"infrared_active_lines": 9, "strongest_line_cm-1": null}, "structure": {"cell": {"a": 5.609, "c": 10.962}, "sites": [["Cd", "8d", 0.1815, 0.25, 0.125], ["O", "4a", 0, 0, 0], ["Se", "4b", 0, 0, 0.5]], "relaxed_in": "r²SCAN", "starting_structure": "a calculated one from the Alexandria database"}, "ground_state": {"method": "r²SCAN", "program": "dft", "energy_above_hull_meV_per_atom": 84, "magnetic_order": "none"}, "notes_on_the_results": {"notes": ["In r²SCAN the least direct gap is only 0.29 eV, under our limit of 0.3 eV, below which the response to a field may not be converged. So the spectrum's numbers are only as calculated, and none but the number of lines counts as a value.", "The Born charges, as means over directions and each element's atoms, are 2.42 for Cd, −2.82 for O and −2.03 for Se.", "The highest longitudinal wave lies at 437 cm⁻¹."]}, "run_times": {"this_property": ["r²SCAN DFPT Γ-point phonons, permittivity and Born charges with their ground state (8 atoms, 245 k-points, further k-points of its own for the field's response): 74 s on 16 vCPUs (AMD EPYC)."]}}